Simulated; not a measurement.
{"formula": "Sr5Sn2P6", "space_group": "Pbam", "property": "Seebeck coefficient against doping and temperature", "of": {"carriers": "holes"}, "method": {"name": "Boltzmann equation at a constant relaxation time, on HSE06's bands with spin–orbit coupling, as our own script fitted them to its levels and r²SCAN's", "program": "The DFT code and BoltzTraP2 26.3.1", "known_error": "In our tests on 16 doped crystals with gaps under 1 eV in r²SCAN, it missed 66 measured coefficients by 20 μV/K in the median, and nine in ten by under 70. Our checks add no k-points between the lines that a note describes, so a value can occasionally be off by several times what they show, above all where many bands cross near an edge, as in a supercell."}, "notes": ["Each mass is that of one parabolic band with as many holes and the same conductivity or Seebeck coefficient. Those are of the holes alone, and count the undoped crystal's own among them.", "While one sign of carrier conducts, the coefficient depends on how the relaxation time changes with energy, and not on its length. The second set of values has scattering in proportion to the density of states, which in doped crystals missed measurements by more, nearly always falling short, and sometimes had the wrong sign.", "The highest power factor is sought among the dopings of 10¹⁷ to 10²¹ per cm³ that give the coefficient the carriers' own sign, and leave the Fermi level within 0.5 eV of the gap.", "Doping only moves the Fermi level in the static crystal's bands, which is crude at 10²¹ per cm³. Phonon drag and polarons are left out, and whether the crystal can be so doped or so heated isn't calculated."], "caution": "Some of these results are doubtful; see the notes after them.", "structure": {"cell": {"a": 12.171, "b": 13.851, "c": 4.128}, "sites": [["Sr", "2a", 0, 0, 0], ["Sr", "4g", 0.119, 0.2399, 0], ["Sr", "4g", 0.1266, 0.5698, 0], ["Sn", "4h", 0.2158, 0.8963, 0.5], ["P", "4g", 0.1349, 0.8069, 0], ["P", "4h", 0.0789, 0.3953, 0.5], ["P", "4h", 0.1711, 0.0748, 0.5]], "relaxed_in": "r²SCAN+rVV10", "starting_structure": "a calculated one from the Materials Project"}, "values": {"net_doping_per_cm3": [1e+18, 1e+19, 1e+20, 1e+21], "seebeck_coefficient_microvolt_per_K": {"300 K": [557, 360, 166, 23], "600 K": [620, 422, 225, 56], "900 K": [608, 462, 266, 89]}, "seebeck_coefficient_with_scattering_by_density_of_states_microvolt_per_K": {"300 K": [529, 333, 146, 0], "600 K": [593, 395, 198, 12], "900 K": [278, 424, 231, 37]}, "seebeck_coefficient_by_axis_microvolt_per_K": {"a": {"300 K": [573, 376, 194, 46], "600 K": [672, 474, 280, 97], "900 K": [619, 518, 322, 133]}, "b": {"300 K": [566, 370, 186, 52], "600 K": [662, 464, 270, 97], "900 K": [636, 509, 313, 125]}, "c": {"300 K": [556, 358, 163, 13], "600 K": [613, 414, 216, 40], "900 K": [603, 451, 254, 74]}}, "conductivity_over_relaxation_time_1e18_per_ohm_m_s": {"300 K": [0.052, 0.52, 5.0, 30], "600 K": [0.045, 0.44, 4.3, 28], "900 K": [0.038, 0.36, 3.5, 24]}, "conductivity_over_relaxation_time_by_axis_1e18_per_ohm_m_s": {"a": {"300 K": [0.0057, 0.057, 0.56, 8.6], "600 K": [0.0065, 0.065, 0.67, 7.9], "900 K": [0.0075, 0.069, 0.7, 7.2]}, "b": {"300 K": [0.013, 0.13, 1.2, 16], "600 K": [0.013, 0.13, 1.4, 15], "900 K": [0.015, 0.14, 1.4, 13]}, "c": {"300 K": [0.14, 1.4, 13, 66], "600 K": [0.11, 1.1, 11, 61], "900 K": [0.093, 0.89, 8.5, 53]}}, "undoped_seebeck_coefficient_microvolt_per_K": {"600 K": -304, "900 K": -241}, "undoped_seebeck_coefficient_with_scattering_by_density_of_states_microvolt_per_K": {"600 K": -810, "900 K": -539}, "undoped_seebeck_coefficient_by_axis_microvolt_per_K": {"a": {"600 K": -660, "900 K": -366}, "b": {"600 K": -551, "900 K": -294}, "c": {"600 K": -182, "900 K": -211}}, "undoped_conductivity_over_relaxation_time_1e18_per_ohm_m_s": {"600 K": 0.00032, "900 K": 0.015}, "undoped_conductivity_over_relaxation_time_by_axis_1e18_per_ohm_m_s": {"a": {"600 K": 0.00012, "900 K": 0.0048}, "b": {"600 K": 0.00017, "900 K": 0.0072}, "c": {"600 K": 0.00068, "900 K": 0.033}}, "undoped_carriers_of_each_sign_per_cm3": {"600 K": 2200000000000000.0, "900 K": 1.2e+17}, "fermi_level_below_the_valence_band_top_eV": {"300 K": [-0.11, -0.05, 0.03, 0.22], "600 K": [-0.27, -0.15, -0.02, 0.2], "900 K": [-0.44, -0.27, -0.08, 0.17]}, "conductivity_mass_in_electron_masses": {"300 K": [0.54, 0.54, 0.56, 0.93], "600 K": [0.63, 0.63, 0.66, 1.0], "900 K": [0.77, 0.77, 0.8, 1.2]}, "seebeck_mass_in_electron_masses": {"300 K": [1.6, 1.6, 1.5, 0.76], "600 K": [1.3, 1.3, 1.3, 0.94], "900 K": [1.2, 1.2, 1.2, 1.0]}, "highest_power_factor_over_relaxation_time_1e10_W_per_m_K2_s": {"300 K": 14, "600 K": 23, "900 K": 30}, "doping_at_that_power_factor_per_cm3": {"300 K": 1e+20, "600 K": 2e+20, "900 K": 3e+20}, "seebeck_coefficient_at_that_power_factor_microvolt_per_K": {"300 K": 169, "600 K": 180, "900 K": 183}, "gap_of_these_bands_eV": 1.02}, "ground_state": {"method": "r²SCAN+rVV10", "program": "dft", "energy_above_hull_meV_per_atom": 0, "magnetic_order": "none"}, "notes_on_the_results": {"notes": ["The bands are r²SCAN's, corrected by a fit to HSE06's own levels at 34 k-points. Near the edges the fit misses a point that is left out of it by about 3 meV, on average.", "The bands have a gap of 1.02 eV, against a gap of 0.67 eV in r²SCAN with spin–orbit coupling.", "The sums count the calculated bands' states within 1.2 eV of the band edges, with BoltzTraP2's limit on the Fermi function's argument (fd._FD_XMAX) set to 60. For the second set, our script finds the mean squared velocity at each energy in bins of 0.005 meV, on up to eight randomly shifted k-meshes.", "BoltzTraP2 interpolated the bands from 266 k-points that symmetry leaves distinct, and misses further points near the edges by about 2 meV. The crystal's lattice planes lie up to 13.9 Å apart, so each k-point near a band edge was put on a line of 12 across the zone, at right angles to those planes. As a check, the sums were repeated with lines of half as many, and with a Fourier series that is smoother from one line to the next, each time with other random shifts. That changes the given tables of Seebeck coefficients and conductivities by 5% or less, with a coefficient's size taken as at least 86 μV/K and at most 500.", "The undoped crystal's own electrons and holes change the coefficient by 10 μV/K or more up to 10¹⁸ per cm³ at 900 K, and the second set's often at heavier doping and lower temperature too. Those values hang on the gap, and on giving electrons and holes the same relaxation time.", "The undoped values hang on the gap, and the coefficient above all on the assumption that electrons and holes have the same relaxation time. At 600 K they hold only for a perfect crystal, since a real one's defects can outnumber so few carriers. At 300 K so few carriers cross the gap that they aren't given.", "The values without an axis are for grains of all orientations side by side. It can conduct under 5% as well along a as it does at best, so the coefficient there is of little use, and a few carriers of the other sign can set it.", "The remaining notes are on the crystal's structure and ground state.", "At its size, the gap in r²SCAN+rVV10 is typically 20 to 40% too narrow, by our tests, and can be under half the real one."]}, "run_times": {"this_property": ["r²SCAN single point (26 atoms, 12 k-points): 13 s on 4 vCPUs (AMD EPYC).", "r²SCAN single point (26 atoms, 81 k-points): 13 s on 16 vCPUs (AMD EPYC).", "r²SCAN single point with band energies, 3 runs (26 atoms, 40 k-points): from 12 s (bands at 15 k-points) to 29 s (bands at 71 k-points) on 16 vCPUs (AMD EPYC), summing to 55 s.", "r²SCAN+SOC single point with band energies, 5 runs (26 atoms, 32 k-points): from 34 s (bands at 4 k-points) to 1.8 min (bands at 48 k-points) on 16 vCPUs, summing to 6.0 min.", "Gaussian-process model of a hybrid's correction to the bands, 3 runs: 1 to 2 s each on 4 vCPUs (Intel Xeon), summing to 4 s.", "HSE06+SOC single point with band energies, 4 runs (26 atoms, 6 k-points, light settings): from 87 s (bands at 6 k-points) to 2.2 min (bands at 9 k-points) on 32 vCPUs (AMD EPYC), summing to 7.5 min.", "r²SCAN+SOC single point with band energies, 2 runs (26 atoms, 32 k-points, bands at 57 k-points): 3.3 to 3.6 min each on 16 vCPUs (Intel Xeon).", "BoltzTraP2, band interpolation and Boltzmann transport, 3 runs (26 atoms, 20 bands): from 7 s to 7 s (both of those: 266 irreducible k-points) on 4 vCPUs (AMD EPYC), summing to 21 s.", "Together these used 7.8 vCPU-hours."]}}